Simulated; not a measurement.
{"formula": "ZrTaC2", "space_group": "R-3m", "property": "orbital make-up of the electronic states", "method": {"name": "r²SCAN, with Löwdin's projections of the states", "program": "our DFT code", "known_error": "In our tests on 61 crystals, our DFT code and VASP agreed within 0.05 eV on a centre and 1 point on a share nine times in ten, but another choice of orbitals often changes a share by 10 to 60% of itself, and typically moves a centre by 0.1 eV, or by 0.3 for an early metal's d and 0.7 for a metal's p."}, "notes": ["Our DFT code projects the states on free atoms' orbitals, made orthogonal by Löwdin's method, and our own script averages over energy, so counts and shares are approximate.", "A shell's centre is the mean energy of the middle 80% of its filled states, over all its element's atoms, and its marks are the means around their 10% and 90% points. Its count includes its share of the bonds, so a formally empty shell has one too.", "Energies are from the Fermi level, and states are counted down to −17 eV. A shell may have gaps between its marks, so its centre is a mean and needn't be a level. Weight in a distant band can pull a mark far out, and the centre too.", "Densities of states are of both spins, and are converged to about 5%, except beside narrow peaks and in dips. Those at the Fermi level are averaged over about 0.1 eV, so beside a steep edge they take in its tail.", "The rest of the states lies in shells that aren't named, such as most elements' outer s, or in no orbital, as between the atoms. Most metals' empty p shells aren't projected on, so their neighbours' counts and shares take in part of that weight.", "These states are calculated without spin–orbit coupling, which would split Ta 5d."], "values": {"filled_shells": {"Zr 4d": {"electrons_per_atom": 2.8, "centre_eV": null, "lower_mark_eV": null, "upper_mark_eV": -1.5}, "Ta 5d": {"electrons_per_atom": 3.6, "centre_eV": null, "lower_mark_eV": null, "upper_mark_eV": -1.7}, "C 2p": {"electrons_per_atom": 3.4, "centre_eV": -3.98, "lower_mark_eV": -5.9, "upper_mark_eV": -1.8}}, "states_at_the_fermi_level_per_eV_per_atom": 0.27, "mean_states_per_eV_per_atom_in_ranges_from_the_fermi_level": {"−1.5 to 0 eV": 0.19, "−0.3 to 0 eV": 0.27, "0 to 0.3 eV": 0.27, "0 to 1.5 eV": 0.3}, "shares_at_the_fermi_level_percent": {"Ta 5d": 40, "Zr 4d": 28, "C 2p": 28, "the rest": 4}, "states_at_the_fermi_level_per_eV_per_atom_of_its_element": {"Zr 4d": 0.3, "Ta 5d": 0.44, "C 2p": 0.15}}, "structure": {"cell": {"a": 3.23, "c": 15.917}, "sites": [["Zr", "3a", 0, 0, 0], ["Ta", "3b", 0, 0, 0.5], ["C", "6c", 0, 0, 0.2452]], "relaxed_in": "r²SCAN", "starting_structure": "a calculated one from the Materials Project"}, "ground_state": {"method": "r²SCAN", "program": "our DFT code", "energy_above_hull_meV_per_atom": 0, "magnetic_order": "none"}, "notes_on_the_results": {"notes": ["Part of Zr 4d lies far down, among the s bands, which pull its lower mark down to −10.3 eV, and can pull its centre too, which comes out at −4.28 eV, so neither is given as a value.", "Part of Ta 5d lies far down, among the s bands, which pull its lower mark down to −10.6 eV, and can pull its centre too, which comes out at −4.71 eV, so neither is given as a value.", "Within 1.5 eV of the Fermi level the density of states, per eV and atom and averaged over about 0.1 eV, is highest (0.35) at the upper end of that range. Within 1.5 eV of the Fermi level it is lowest (0.12) at −1.35 eV."]}, "run_times": {"this_property": ["Our DFT code, r²SCAN single point with density of states (4 atoms, 13×13×13 k-mesh, 24×24×24 k-mesh for the density of states): 8 s on 16 vCPUs (AMD EPYC)."]}}